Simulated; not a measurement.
{"subject": "A step of wet etching: the Si–C bond of Si(OH)₃–CH₂SiH₃, attacked in water by NH₂O⁻, with 3 further water molecules", "context": "The cluster is a free molecule that stands for one site of SiC or SiCO, with no lattice to hold it. The etchant is met in alkalis with hydroxylamine. Clusters and etchants are crossed systematically, so this needn't be a workable etch, and one step's rate isn't a film's etch rate.", "cluster_smiles": "O[Si:1](O)(O)[CH2:2][SiH3]", "etchant_smiles": "[O-:3]N", "numbered_atoms": "1 is the centre, 2 leaves it, and 3 or an atom like it attacks. Protons on N, O, S and halogens are free to move, so the names are of the starting forms.", "total_charge": -1, "method": {"search": "A learned potential (OrbMol-v2), with a correction for the solvent that we fitted to DFT, searched at random for the complexes, intermediates and saddles, with protons passing directly or by way of the other molecules. It kept only paths on which the named etchant breaks the named bond, though a water may bind the centre too, and which leave the cluster's other bonds whole. So an attack by another of the molecules, on another bond or on a capping group may be faster. Most of that search ran on a quicker network that we taught to copy the potential, which then refined the lowest. All structures are closed shells, so no path by way of radicals, or of the solid's own electrons and holes, was searched.", "structures_and_vibrations": "B3LYP-D4 in PySCF, in a C-PCM continuum of water with SMD's radii (but at least 2 Å for metals), then converged the lowest candidates, followed each saddle downhill to both its ends by relaxations in short steps, and gave the vibrations, by differences of its forces. Its basis is def2-SVP on H to F, and def2-TZVP on heavier atoms without the main groups' f functions, with diffuse functions on N, chalcogens and halogens. Every structure, vibration and energy here is from DFT or beyond. ", "energies": "Final energies are single points by PySCF, in the def2-TZVPD basis with density fitting, in SMD's continuum of water at 25 °C, with SMD18's radii for Br and I and at least 2 Å for each metal. Elements past Kr have def2's scalar-relativistic core potentials, and there is no other relativity, no spin–orbit coupling and no counterpoise correction. The second continuum is C-PCM, with 1.2 times the van der Waals radii (1.32 Å for H, and at least 2.4 Å for metals) and no surface tensions. The values in a vacuum are on the same structures. There most ions with two or more negative charges don't bind their last electrons, which only the basis holds in. CCSD(T) is a composite estimate of its basis limit in a vacuum, with ωB97M-V's solvation energy added: Hartree–Fock in quadruple zeta, MP2's correlation extrapolated from triple and quadruple zeta (both by PySCF), and Psi4's DLPNO-CCSD(T) less its local MP2 in triple zeta, with its normal cut-offs, but for a tight one on pairs and looser ones on triples. The bases are jun-cc-pV(n+d)Z for H, B to F and Al to Cl, cc-pwCVnZ for the d block, and aug-cc-pwCVnZ less its highest diffuse shell for the heavier p block, with core potentials from Cu on. The d block's outer cores and the heavier p block's d shells are correlated, and other cores are frozen. On 14 small reactions of ours, the local approximation was 0.014 eV (0.6% of their mean size) from canonical CCSD(T) on average, and at most 0.04 eV (3%), and bound every complex a little too weakly.", "charges_and_bond_orders": "Charges, Wiberg's bond orders (both in intrinsic atomic orbitals) and frontier levels are ωB97M-V's in SMD. Atoms are numbered by their lines in that point's own structure, and angles are in degrees.", "free_energies": "A free energy adds to each method's energy the zero-point and thermal terms of a rigid rotor and harmonic oscillator, with Grimme's free-rotor entropy for soft modes, at 1 mol/L. Each state is the lowest arrangement that was found for it, with no symmetry number or entropy of conformers, so values are for one bond. Changes of conformer and of hydrogen bonds, the moves of protons away from an intermediate's centre or within the reactants' and products' complexes, and a metal's uptake of water are all taken to be fast.", "barriers_and_rates": "The barrier is the largest rise in free energy along the path, from the separate reactants, their complex, or any intermediate that is reached before that rise's top. B3LYP-D4, with estimated thermal terms, judges which minima off the path are so reached. But where such a minimum seemed deep enough to raise the barrier, and its way in lay within about 30 kJ/mol of that top, ωB97M-V at 25 °C settles it for all methods. Every method's barrier is along the path that is lowest by ωB97M-V, which needn't be its own lowest. Rates are Eyring's, with no tunnelling or recrossing. The continuum is that of pure water at 25 °C at every temperature, which is a rough stand-in for a hot or concentrated bath, and its own entropy is counted in the energy. Bringing molecules together costs a gas's entropy here, so a barrier from the separate reactants probably grows too fast with temperature, by roughly 15 kJ/mol in 100 K, and these rates give no reliable activation energy."}, "known_errors": "These calculations missed their check against measurements, in every method. On 31 measured rates of molecules in water, ωB97M-V's barriers are 13 kJ/mol (17%) off on average, which is over a hundredfold in rate. It orders 49 of 53 clearly different pairs of molecules' rates rightly, but its differences are about as far off as the measured ones are large. Against 19 etch rates of Si, Ge and their compounds, each taken as one site's barrier, it's 27 kJ/mol (30%) off, and orders only 16 of 21 clear pairs rightly, so it doesn't predict selectivities. Its 22 activation energies are 30 kJ/mol (51%) too low on average. No molecule tested an oxidation, fluoride's attack on Si, or any bond of Si or Ge but Si–O, and nothing tested HfO₂, ZrO₂, a low-k film or any III–V compound but AlN. In our own tests, three new searches in place of the one, with an earlier and less thorough way of following them up, moved 102 barriers by 4 kJ/mol (6%) on average, 13 of them by over 10, and by at most 26. Converging and vibrating the structures again in a triple-zeta basis on every atom moved 21 smaller cases' barriers by 1.2 kJ/mol (1.4%) on average, and by at most 4. The forces leave out the grid's response. Adding it, on a finer grid, moved 34 structures' free energies by 0.3 kJ/mol on average (0.4% of a typical barrier), and by at most 3.", "separate_reactants": {"about": "The zero of every level is the cluster alone at 1 mol/L, and the etchant together with its waters at 1 mol/L, each in the continuum. The etchant's waters are arranged as in a further search, for forms with fewer hydrogen bonds, whose softer vibrations lower the free energy. ", "cluster": {"centre": "Si2", "centre's_charge": 1.86, "centre's_neighbours": [{"atoms": "Si2–C5", "group": "CH₂(Si), which leaves", "length_ang": 1.842, "bond_order": 0.78, "charge": -1.14}, {"atoms": "Si2–O1", "group": "OH", "length_ang": 1.65, "bond_order": 0.75, "charge": -0.92, "hydrogen_bonds_accepted": 0, "angle_from_the_leaving_atom": 107}, {"atoms": "Si2–O3", "group": "OH", "length_ang": 1.645, "bond_order": 0.75, "charge": -0.92, "hydrogen_bonds_accepted": 0, "angle_from_the_leaving_atom": 108}, {"atoms": "Si2–O4", "group": "OH", "length_ang": 1.652, "bond_order": 0.75, "charge": -0.91, "hydrogen_bonds_accepted": 0, "angle_from_the_leaving_atom": 115}], "highest_filled_eV": -10.857, "lowest_empty_eV": 0.716}, "etchant_with_its_waters": {"molecules": "H₂NO⁻ + 3 H₂O", "highest_filled_eV": -8.154, "imaginary_modes_counted_as_real_per_cm": ["20i"]}}, "mechanism": "associative: the centre takes a new group, and the bond breaks afterwards", "lowest_path_found": [{"point": "the reactants' complex", "molecules": "Si₂CH₇O₃⁻ + H₃NO + 3 H₂O", "free_energy_at_25_C_kJ_per_mol": {"ωB97M-V": -16.5, "PBE0-D3(BJ)": -21.4, "r²SCAN-D4": -21.9, "LC-ωPBE-D3(BJ)": -14.5, "ωB97M-V in C-PCM": -22.4}, "energy_without_thermal_terms_by_ωB97M-V_kJ_per_mol": -91.5, "centre": "Si2", "centre's_charge": 1.78, "centre's_neighbours": [{"atoms": "Si2–C5", "group": "CH₂(Si), which leaves", "length_ang": 1.868, "bond_order": 0.73, "charge": -1.14}, {"atoms": "Si2–O1", "group": "OH", "length_ang": 1.665, "bond_order": 0.73, "charge": -0.97, "hydrogen_bonds_accepted": 0, "angle_from_the_leaving_atom": 109}, {"atoms": "Si2–O3", "group": "O", "length_ang": 1.609, "bond_order": 0.89, "charge": -1.03, "hydrogen_bonds_accepted": 3, "angle_from_the_leaving_atom": 113}, {"atoms": "Si2–O4", "group": "OH", "length_ang": 1.664, "bond_order": 0.72, "charge": -0.95, "hydrogen_bonds_accepted": 0, "angle_from_the_leaving_atom": 105}]}, {"point": "saddle 1", "what": "Between the two ends of its descents, Si2–O7 forms.", "unstable_mode_per_cm": "124i", "that_mode_mostly_changes": ["Si2–O7"], "free_energy_at_25_C_kJ_per_mol": {"ωB97M-V": 27.3, "PBE0-D3(BJ)": 29.3, "r²SCAN-D4": 25.0, "LC-ωPBE-D3(BJ)": 30.6, "ωB97M-V in C-PCM": 29.7}, "energy_without_thermal_terms_by_ωB97M-V_kJ_per_mol": -48.2, "centre": "Si2", "centre's_charge": 1.78, "centre's_neighbours": [{"atoms": "Si2–C5", "group": "CH₂(Si), which leaves", "length_ang": 1.867, "bond_order": 0.74, "charge": -1.11}, {"atoms": "Si2–O1", "group": "OH", "length_ang": 1.656, "bond_order": 0.75, "charge": -0.96, "hydrogen_bonds_accepted": 0, "angle_from_the_leaving_atom": 120}, {"atoms": "Si2–O3", "group": "OH", "length_ang": 1.665, "bond_order": 0.74, "charge": -0.93, "hydrogen_bonds_accepted": 0, "angle_from_the_leaving_atom": 118}, {"atoms": "Si2–O4", "group": "OH", "length_ang": 1.716, "bond_order": 0.62, "charge": -0.9, "hydrogen_bonds_accepted": 1, "angle_from_the_leaving_atom": 98}, {"atoms": "Si2–O7", "group": "O(N)", "length_ang": 2.324, "bond_order": 0.22, "charge": -0.62, "hydrogen_bonds_accepted": 2, "angle_from_the_leaving_atom": 83}]}, {"point": "intermediate 1", "what": "an adduct", "molecules": "Si₂CH₁₀NO₄⁻ + 3 H₂O", "free_energy_at_25_C_kJ_per_mol": {"ωB97M-V": 17.6, "PBE0-D3(BJ)": 24.0, "r²SCAN-D4": 20.2, "LC-ωPBE-D3(BJ)": 23.0, "ωB97M-V in C-PCM": 16.6}, "energy_without_thermal_terms_by_ωB97M-V_kJ_per_mol": -64.2, "centre": "Si2", "centre's_charge": 1.76, "centre's_neighbours": [{"atoms": "Si2–C5", "group": "CH₂(Si), which leaves", "length_ang": 1.888, "bond_order": 0.72, "charge": -1.11}, {"atoms": "Si2–O1", "group": "OH", "length_ang": 1.709, "bond_order": 0.66, "charge": -0.88, "hydrogen_bonds_accepted": 1, "angle_from_the_leaving_atom": 119}, {"atoms": "Si2–O3", "group": "OH", "length_ang": 1.691, "bond_order": 0.71, "charge": -0.94, "hydrogen_bonds_accepted": 0, "angle_from_the_leaving_atom": 125}, {"atoms": "Si2–O4", "group": "OH", "length_ang": 1.786, "bond_order": 0.54, "charge": -0.91, "hydrogen_bonds_accepted": 1, "angle_from_the_leaving_atom": 91}, {"atoms": "Si2–O7", "group": "O(N)", "length_ang": 1.842, "bond_order": 0.48, "charge": -0.64, "hydrogen_bonds_accepted": 1, "angle_from_the_leaving_atom": 87}]}, {"point": "saddle 2", "what": "Between the two ends of its descents, Si2–C5 breaks and H13 moves from O3 to C5.", "unstable_mode_per_cm": "258i", "that_mode_mostly_changes": ["C5–H13", "Si2–C5"], "free_energy_at_25_C_kJ_per_mol": {"ωB97M-V": 108.3, "PBE0-D3(BJ)": 111.8, "r²SCAN-D4": 104.4, "LC-ωPBE-D3(BJ)": 126.4, "ωB97M-V in C-PCM": 102.6}, "energy_without_thermal_terms_by_ωB97M-V_kJ_per_mol": 31.1, "centre": "Si2", "centre's_charge": 1.88, "centre's_neighbours": [{"atoms": "Si2–C5", "group": "CH₂(Si), which leaves", "length_ang": 2.768, "bond_order": 0.18, "charge": -1.23}, {"atoms": "Si2–O1", "group": "OH", "length_ang": 1.651, "bond_order": 0.74, "charge": -0.9, "hydrogen_bonds_accepted": 0, "angle_from_the_leaving_atom": 82}, {"atoms": "Si2–O3", "group": "OH", "length_ang": 1.665, "bond_order": 0.71, "charge": -0.92, "hydrogen_bonds_accepted": 1, "angle_from_the_leaving_atom": 75}, {"atoms": "Si2–O4", "group": "OH", "length_ang": 1.639, "bond_order": 0.76, "charge": -0.93, "hydrogen_bonds_accepted": 0, "angle_from_the_leaving_atom": 86}, {"atoms": "Si2–O7", "group": "O(N)", "length_ang": 1.697, "bond_order": 0.63, "charge": -0.67, "hydrogen_bonds_accepted": 0, "angle_from_the_leaving_atom": 172}], "other_changing_bonds": [{"atoms": "C5–H13", "length_ang": 2.015, "bond_order": 0.08}]}, {"point": "the products' complex", "molecules": "SiH₄NO₄⁻ + SiCH₆ + 3 H₂O", "free_energy_at_25_C_kJ_per_mol": {"ωB97M-V": -81.6, "PBE0-D3(BJ)": -73.6, "r²SCAN-D4": -85.3, "LC-ωPBE-D3(BJ)": -71.3, "ωB97M-V in C-PCM": -79.7}, "energy_without_thermal_terms_by_ωB97M-V_kJ_per_mol": -155.9, "centre": "Si2", "centre's_charge": 1.88, "centre's_neighbours": [{"atoms": "Si2–C5", "group": "CH₃(Si), which leaves", "length_ang": 5.343, "bond_order": 0, "charge": -0.88}, {"atoms": "Si2–O1", "group": "OH", "length_ang": 1.657, "bond_order": 0.72, "charge": -0.95, "hydrogen_bonds_accepted": 0}, {"atoms": "Si2–O3", "group": "OH", "length_ang": 1.651, "bond_order": 0.71, "charge": -0.93, "hydrogen_bonds_accepted": 0}, {"atoms": "Si2–O4", "group": "O", "length_ang": 1.579, "bond_order": 0.98, "charge": -1.1, "hydrogen_bonds_accepted": 2}, {"atoms": "Si2–O7", "group": "O(N)", "length_ang": 1.692, "bond_order": 0.62, "charge": -0.68, "hydrogen_bonds_accepted": 0}]}], "barrier": {"at_25_C_kJ_per_mol": {"ωB97M-V": 124.8, "PBE0-D3(BJ)": 133.2, "r²SCAN-D4": 126.3, "LC-ωPBE-D3(BJ)": 140.9, "ωB97M-V in C-PCM": 125.0}, "range_over_the_methods_kJ_per_mol": 16.1, "that_range_as_percent_of_ωB97M-V's_barrier": 13, "by_ωB97M-V_it_runs": "from the reactants' complex to saddle 2", "its_parts_by_ωB97M-V_kJ_per_mol": {"energy_in_a_vacuum": 91.2, "the_continuum": 31.4, "zero_point_energy": -3.8, "thermal_enthalpy": -2.3, "minus_T_times_entropy": 8.4}, "the_same_rise_by_the_structures'_B3LYP-D4_kJ_per_mol": 158.1}, "rates": [{"celsius": 25, "barrier_by_ωB97M-V_kJ_per_mol": 124.8, "log10_of_the_rate_per_second_with_1_mol_per_L_of_etchant": {"ωB97M-V": -9.1, "PBE0-D3(BJ)": -10.5, "r²SCAN-D4": -9.3, "LC-ωPBE-D3(BJ)": -11.9, "ωB97M-V in C-PCM": -9.1}, "log10_of_the_dilute_rate_constant_from_the_separate_reactants_by_ωB97M-V_L_per_mol_s": -6.2}, {"celsius": 80, "barrier_by_ωB97M-V_kJ_per_mol": 125.9, "log10_of_the_rate_per_second_with_1_mol_per_L_of_etchant": {"ωB97M-V": -5.7, "PBE0-D3(BJ)": -7.0, "r²SCAN-D4": -6.0, "LC-ωPBE-D3(BJ)": -8.1, "ωB97M-V in C-PCM": -5.8}}], "net_reaction": {"about": "That bond's reaction with the neutral reagent, between separate molecules in the continuum with no explicit water, each at 1 mol/L but for water, which is pure. Against eight measured equilibria, ωB97M-V's net reactions are 28 kJ/mol (109%) too favourable for the four in which HF replaces a borate's OH, and 6 (47%) off on average for the rest.", "smiles": "NO + O[Si](O)(O)C[SiH3] >> C[SiH3] + NO[Si](O)(O)O", "free_energy_at_25_C_kJ_per_mol": {"ωB97M-V": -81.7, "PBE0-D3(BJ)": -74.6, "r²SCAN-D4": -86.5, "LC-ωPBE-D3(BJ)": -73.8, "CCSD(T)": -83.2, "ωB97M-V in C-PCM": -84.8}, "energy_without_thermal_terms_by_ωB97M-V_kJ_per_mol": -79.4}, "starts_in_the_search": 7511, "doubts": ["Some of these results are doubtful; see the notes after them."], "series": ["Si–CH₂SiH₃, with OH or F on the centre, in which what changes is the number of F groups on the centre", "Si(OH)₃ bound to a bridging C, in which what changes is the group that leaves", "Si(OH)–CH₂SiH₃, with OH or CH₂SiH₃ on the centre, in which what changes is the number of CH₂SiH₃ groups on the centre", "Si(OH)₃ bound to SiH₃ through a bridge, in which what changes is the bridge", "Si(OH)₃–CH₂SiH₃ with each etchant"], "structures_ang": {"the separate cluster": ["O -1.089 -1.054 -1.231", "Si 0.405 -0.538 -0.759", "O 1.176 -1.625 0.206", "O 1.382 -0.367 -2.080", "C 0.154 1.007 0.211", "Si -0.851 0.900 1.792", "H -1.162 -1.797 -1.848", "H 1.518 -2.446 -0.178", "H 1.048 0.132 -2.840", "H -0.332 1.747 -0.449", "H 1.149 1.413 0.467", "H -0.219 -0.029 2.763", "H -0.950 2.239 2.430", "H -2.228 0.418 1.516"], "the reactants' complex": ["O 1.246 0.775 1.716", "Si 0.565 -0.335 0.679", "O -0.497 0.405 -0.278", "O 1.803 -1.053 -0.168", "C -0.181 -1.720 1.687", "Si -0.683 -3.268 0.771", "O -0.927 2.930 0.229", "N 0.008 3.201 1.273", "O 2.770 0.499 -2.250", "O 0.131 0.918 -2.760", "O -3.055 -0.259 -0.351", "H 0.858 1.695 1.634", "H 1.844 0.718 -2.532", "H 2.234 -0.501 -0.864", "H -1.070 -1.321 2.205", "H 0.535 -2.016 2.475", "H -1.549 -2.962 -0.400", "H 0.505 -4.010 0.269", "H -1.446 -4.199 1.649", "H 0.602 3.966 0.937", "H -3.083 -1.200 -0.579", "H 3.154 1.343 -1.968", "H -0.534 3.586 2.053", "H -0.226 0.208 -3.313", "H -0.144 0.685 -1.814", "H -0.784 1.952 0.017", "H -2.076 -0.039 -0.315"], "saddle 1": ["O 1.784 1.148 0.058", "Si 0.386 0.757 0.855", "O 0.533 -0.014 2.324", "O 0.032 2.319 1.473", "C -1.197 0.503 -0.100", "Si -1.077 0.891 -1.921", "O 0.906 -1.329 -0.026", "N 2.096 -1.272 -0.807", "O -1.788 4.095 0.492", "O -0.759 -2.938 -1.266", "O 1.248 -2.797 2.054", "H 2.178 0.341 -0.398", "H 0.765 -0.963 2.317", "H 0.772 2.768 1.905", "H -1.534 -0.540 -0.002", "H -1.984 1.148 0.328", "H -0.726 2.319 -2.144", "H -0.052 0.066 -2.611", "H -2.375 0.646 -2.610", "H 2.744 -1.984 -0.454", "H 1.856 -1.554 -1.764", "H -2.471 3.558 0.065", "H -1.132 3.435 0.830", "H -1.653 -2.595 -1.125", "H -0.157 -2.291 -0.778", "H 1.115 -2.324 1.163", "H 0.488 -3.391 2.143"], "intermediate 1": ["O 1.128 -0.075 1.484", "Si 0.357 -0.841 0.165", "O -0.120 -2.441 0.432", "O 1.896 -1.409 -0.541", "C -0.016 0.164 -1.389", "Si -0.967 -0.785 -2.678", "O -1.259 -0.254 0.828", "N -1.803 -1.005 1.916", "O 3.809 0.460 -0.905", "O 0.516 2.594 1.933", "O -2.109 2.239 0.936", "H 2.091 -0.172 1.457", "H -0.888 -2.425 1.045", "H 2.259 -2.180 -0.084", "H 0.924 0.502 -1.854", "H -0.611 1.059 -1.142", "H -2.292 -1.232 -2.168", "H -0.232 -1.999 -3.126", "H -1.226 0.038 -3.894", "H -1.504 -0.542 2.782", "H -2.816 -0.869 1.863", "H 3.101 -0.229 -0.776", "H 3.425 1.272 -0.542", "H 0.762 1.651 1.789", "H -0.405 2.635 1.600", "H -2.220 2.557 0.028", "H -1.802 1.287 0.841"], "saddle 2": ["O 0.519 -1.858 1.838", "Si 0.643 -0.930 0.478", "O 1.018 0.687 0.603", "O -0.317 -1.348 -0.783", "C -1.615 0.269 1.536", "Si -1.686 0.504 3.333", "O 2.141 -1.596 0.039", "N 2.737 -1.130 -1.176", "O 1.490 0.038 -3.365", "O 0.342 2.032 -1.852", "O -1.989 0.549 -1.864", "H -0.216 -1.599 2.415", "H 0.185 1.019 1.029", "H -1.003 -0.704 -1.084", "H -2.254 -0.566 1.201", "H -1.925 1.179 0.987", "H -1.169 -0.721 4.038", "H -2.989 0.771 4.050", "H -0.805 1.627 3.790", "H 3.491 -0.497 -0.888", "H 3.209 -1.954 -1.559", "H 1.857 -0.422 -2.554", "H 0.771 -0.534 -3.672", "H 0.649 1.697 -0.983", "H 0.763 1.404 -2.488", "H -2.605 0.884 -1.195", "H -1.243 1.199 -1.871"], "the products' complex": ["O -0.721 3.079 -0.384", "Si 0.420 2.553 0.696", "O 0.869 3.876 1.576", "O 1.654 1.811 0.048", "C 0.263 -2.703 -0.247", "Si -1.569 -3.056 -0.355", "O -0.373 1.598 1.846", "N -0.940 0.386 1.311", "O 2.624 -0.302 1.320", "O 1.256 0.492 -2.197", "O -1.448 0.582 -1.470", "H -1.100 2.359 -0.935", "H 0.163 4.421 1.955", "H 0.476 -1.672 -0.566", "H 0.616 -2.830 0.789", "H 0.832 -3.391 -0.892", "H -2.345 -2.154 0.537", "H -1.863 -4.457 0.055", "H -2.073 -2.876 -1.743", "H -0.313 -0.366 1.613", "H -1.807 0.255 1.840", "H 2.080 -1.043 1.018", "H 2.246 0.498 0.846", "H 1.480 1.082 -2.931", "H 1.447 1.025 -1.363", "H -0.554 0.449 -1.861", "H -1.316 0.385 -0.506"]}, "notes_on_the_results": {"doubts": ["The structures' own method gives a barrier 33 kJ/mol higher, so ωB97M-V's own saddle may lie elsewhere."]}, "run_times": ["search by a learned potential (OrbMol-v2) plus a model of solvation (27 atoms): 573 s on 32 vCPUs (AMD EPYC).", "convergence of saddles, with the descents to their ends, by B3LYP-D4 in C-PCM water, in PySCF, 2 runs (27 atoms): 646 to 726 s each on 8 vCPUs (AMD EPYC).", "relaxation of the lowest candidates by B3LYP-D4 in C-PCM water, in PySCF, 3 runs (27 atoms): 392 to 456 s each on 8 vCPUs (AMD EPYC, Intel Xeon).", "vibrations by B3LYP-D4 in C-PCM water, in PySCF, 5 runs (27 atoms): 777 to 1,012 s each on 16 vCPUs (AMD EPYC, Intel Xeon).", "search by a learned potential (OrbMol-v2) plus a model of solvation, 3 runs (11 to 14 atoms): 36 to 217 s each on 16 vCPUs (AMD EPYC).", "relaxation of the lowest candidates by B3LYP-D4 in C-PCM water, in PySCF, 5 runs (5 to 14 atoms): 22 to 429 s each on 4 vCPUs (AMD EPYC, Intel Xeon).", "vibrations by B3LYP-D4 in C-PCM water, in PySCF, 5 runs (5 to 14 atoms): 15 to 440 s each on 4 vCPUs (AMD EPYC, Intel Xeon).", "search by a learned potential (OrbMol-v2) plus a model of solvation, 2 runs (5 to 8 atoms): 21 to 72 s each on 4 vCPUs (AMD EPYC, Intel Xeon).", "def2-TZVPD single points in PySCF, in four functionals in SMD water, and in ωB97M-V also in C-PCM and a vacuum, 10 runs (5 to 27 atoms): 28 to 1,115 s each on 4 vCPUs (AMD EPYC, Intel Xeon)."]}